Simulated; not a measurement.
{"formula": "Ca3Fe2Ge4", "space_group": "C2/m", "property": "magnetic moments under pressure", "method": {"name": "r²SCAN, from cells of slightly less and more volume with the shape and atoms relaxed, at 0 K", "program": "dft", "known_error": "In our tests of r²SCAN on three strongly magnetic metals, the net moment's fall with pressure was within 12% of the measured one in two of them, but three times too small in YFe₂, and in 29 crystals whose d ln m/d ln V was 1 or more, another meta-GGA found no magnetic order in half, and typically differed by a factor of two in the rest."}, "notes": ["The remaining notes are on the crystal's structure and ground state.", "r²SCAN puts the magnetic metals Cr, Fe and Co too low in energy beside many of their compounds, so one that has been made can seem unstable, most of all where that element is among its competing phases.", "r²SCAN can give a metal moments that are too large, or that the real one lacks, and can choose the wrong order."], "values": {"log_moment_slope_with_log_volume": 0.64, "hydrostatic_bulk_modulus_GPa": 59.2}, "structure": {"cell": {"a": 11.166, "b": 4.228, "c": 8.23, "beta": 107.17}, "sites": [["Ca", "2a", 0, 0, 0], ["Ca", "4i", 0.3887, 0, 0.3085], ["Fe", "4i", 0.3055, 0, 0.6352], ["Ge", "4i", 0.1081, 0, 0.4045], ["Ge", "4i", 0.2824, 0, 0.9237]], "relaxed_in": "r²SCAN", "starting_structure": "a calculated one from the Alexandria database"}, "ground_state": {"method": "r²SCAN", "program": "dft", "energy_above_hull_meV_per_atom": 81, "magnetic_order": "antiferromagnetic"}, "notes_on_the_results": {"notes": ["With 2% less and more volume (steps of 0.02 in ln V), and the shape and atoms relaxed, in the same magnetic order, the pressure changes by +1.23 and −1.13 GPa, which is a bulk modulus of 59.2 GPa. Each 1% of volume changes a by 0.48%, b by 0.24% and c by 0.33%, and the angles too.", "The integral of the spin density's size, which is 0.74 μB per atom, changes by −1.31% when squeezed and by +1.23% when stretched, so d ln m/d ln V is 0.64."]}, "run_times": {"this_property": ["r²SCAN relaxation in a fixed cell, 7 runs (9 atoms, 480 k-points, spin-polarised): from 61 s (1 step) to 2.2 min (4 steps) on 16 vCPUs (Intel Xeon), summing to 13 min."]}}